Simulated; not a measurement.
{"formula": "CuMg2AlSe4", "space_group": "I-42m", "property": "spin–orbit splittings at the band edges", "method": {"name": "r²SCAN with spin–orbit coupling", "program": "dft", "known_error": "In our tests on 11 semiconductors with no atom heavier than tellurium, r²SCAN's split-off energies were typically 5% under the measured ones (in Carrier and Wei, arXiv:cond-mat/0403409), while its gaps are usually too narrow, and its spin splittings have had only one test against measurement (Sakano et al., arXiv:1205.3005)."}, "notes": ["The bands, and so the gap, were made self-consistent with spin–orbit coupling, with no atom moved.", "Coordinates of k are in the reciprocal axes of the conventional cell.", "The remaining notes are on the crystal's structure and ground state.", "r²SCAN puts Cu's and Ag's filled d levels too high, so such a compound's gap is typically 0.6 to 1.1 eV too narrow, and can close."], "values": {"r²SCAN_gap_without_the_coupling_eV": 1.94, "r²SCAN_gap_with_the_coupling_eV": 1.92, "valence_top_at": "near k = (0.03, 0, 0)", "conduction_bottom_at": "Γ", "valence_spin_splitting_meV": 9, "valence_spin_splitting_coefficient_α_eV_Å": 0.13, "conduction_spin_splitting_meV": 0, "conduction_spin_splitting_coefficient_α_eV_Å": "under 0.05"}, "structure": {"cell": {"a": 5.767, "c": 11.495}, "sites": [["Cu", "2a", 0, 0, 0], ["Mg", "4d", 0, 0.5, 0.25], ["Al", "2b", 0, 0, 0.5], ["Se", "8i", 0.2457, 0.2457, 0.3844]], "relaxed_in": "r²SCAN", "starting_structure": "a calculated one from the Alexandria database"}, "ground_state": {"method": "r²SCAN", "program": "dft", "energy_above_hull_meV_per_atom": 18, "magnetic_order": "none"}, "notes_on_the_results": {"notes": ["Without the coupling, the valence edge at Γ has three levels within 124 meV. With it, the second pair of levels there lies 111 meV lower than the first, and the third 157 meV lower. The closest fit to one threefold level has a split-off energy of 62 meV. That doesn't count as a value, since unrelated levels can fit an energy so far under their spread by chance.", "Without the coupling, the conduction edge isn't a threefold level that lies clear of the other bands, so it gets no split-off energy.", "Spins at the valence edge: the band's two branches lie 8.8 meV apart. The edge lies 0.034 Å⁻¹ from Γ, where time reversal makes them meet, and 2.1 meV higher than the band there. Near Γ they part by 2αk, with a linear coefficient α of 0.13 eV Å across [0 0 1] and next to nothing along it. The spins turn the opposite way to k as k goes round the point, in Dresselhaus's pattern. Their component along any one axis makes up at most 50% of their squared length, with each direction of k weighted by its splitting squared.", "Spins at the conduction edge: the band's two branches lie within 1 meV of each other. Near Γ they have no splitting that is linear in k, or one with a coefficient under 0.05 eV Å."]}, "run_times": {"this_property": ["r²SCAN+SOC single point with band energies (8 atoms, 75 k-points, with a search for the band edges): 59 s on 16 vCPUs (AMD EPYC)."]}}